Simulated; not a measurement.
{"title": "the first reaction of F• near the Ge–Si back bond of (*Si)GeF₃, on Si₀.₅Ge₀.₅(100)-(2×1), with one F on each dimer atom (after 2 F₂), at site 5", "sort": "an etchant's first reaction at a bond", "process": "chemical etching, by neutral molecules or atoms in a vacuum, with no ions, light or solvent", "equation": "the surface + F(g) → F (on the site's own Ge54), with the surface's Ge44–Si51 and Ge54–F78 parted, and Si51–F78 formed", "notation": "A star marks an atom that is bound to the rest of the solid, a dot a dangling bond, and (g) one molecule or atom in the gas.", "surface": "Si₀.₅Ge₀.₅(100)-(2×1), with one F on each dimer atom. It was made from the H-ended face, with F in place of each H. The surface had already been through (*Ge)(*Si)(*SiF)GeF + F₂(g) → (*Ge)(*Si)GeF₂ + *SiF₂. Then came (*Ge)(*Si)GeF₂ + F₂(g) → (*Si)GeF₃ + *GeF. Each earlier step gave the lowest such product that a search found, whatever its barrier.", "molecules": ["F, fluorine atom"], "method": {"slab": "The slab was cut from the bulk crystal, with 7 atomic layers and an H-capped back. The lowest 2 layers and their H are held. For this record DFT relaxed all but the 32 held atoms of the slab's 84 (Ge₂₈Si₂₈H₁₆F₁₂), in a periodic cell of 11.07 by 11.07 Å at 90° (1.22 nm²) that is 25 Å high.", "dft": "Plane-wave PAW DFT, with a cutoff of 570 eV (around which the plane waves fade out), a 2×2 mesh of k-points shifted from Γ by 0.5 and 0.5 of a step, Gaussian smearing of 0.01 eV and a dipole correction. Each gas is one molecule in a box, at the same cutoff. Structures were converged on r²SCAN+rVV10's own forces, to 0.03 eV/Å unless a doubt says otherwise, by our optimiser, in which a learned potential only chooses the next point. Each energy is then a single point with a search for lower electronic states, magnetic ones included. The values in HSE06-D3(BJ), rev-vdW-DF2 and RPBE are such single points on r²SCAN+rVV10's structures, and not those methods' own minima or saddles. RPBE has no dispersion term, so can put a state that dispersion binds, as it does a large adsorbed molecule, far too high.", "search": "Paths were searched with the potential PET-MAD (PET-MAD-S 1.6, learned from r²SCAN without spin), with D3(BJ) added. From 2 choices of reacting atoms it relaxed 80 poses with the bonds half made, tried to climb from 4 of them to saddles, and drove the bonds from 10 other starts, and found 5 paths, repeats included. The choices were of these sorts: at the reacting atom; at its neighbour. One of the lowest paths was then tried in DFT. A lower path, or another reaction altogether, may exist. Any barrier between the gas and the path's start wasn't searched for in DFT. Beside those counts, a second search from 24 new starts, with another learned potential, offered DFT one further path. Paths that begin after some other reaction were refused. That was so for 6 of the first search's tries, so another reaction may come first.", "zero_point_terms": "They are harmonic, from the vibrations of 9 atoms at and around the reacting bonds, with all the others held.", "warnings": "The optimiser's points go through the program's interface for dynamics, which can warn of a trajectory's energy whenever the search jumps to an unrelated structure. A real change of electronic state at a given structure shows against its single point, and is then listed as a doubt."}, "known_errors": ["For five abstractions of H from silanes and germane by H or Br atoms in the gas, whose measured activation energies are 0.03 to 0.22 eV, r²SCAN+rVV10 and HSE06-D3(BJ) gave no barrier, and CCSD(T) on r²SCAN+rVV10's paths was 67% too low, so all missed our mark. The highest step of one atom's removal didn't predict the measured activation energies of eight whole etches of Si and SiO₂, and missed our mark. Three of those, all by halogens or their atoms, had a stage for which no path to a stable product was found, and the other five were off by 0.8 eV on average (about 80%).", "In a random 44 steps with a whole barrier, a harder search from another seed moved that by a mean 0.04 eV (3%), and lowered no highest saddle by over 0.05 eV, but in two it found only a barrier 0.3 or 0.5 eV (5 or 48%) higher. Of eight with a partial or stray path, it lowered one by 1.05 eV (75% of those barriers' mean). Of 11 with no barrier, it gave a saddle in one. ", "Energies are electronic ones, extrapolated to no smearing, with no zero-point, thermal or entropy terms and no spin–orbit coupling. They hold for this slab and coverage, and the slab's size wasn't varied for this case.", "A surface that earlier steps prepared may not be in its lowest form. ", "Only this bond was searched, so the etchant may react more easily at another. "], "doubts": ["Semilocal DFT spreads an unpaired electron too widely, which usually lowers a radical's barriers, and can remove them.", "The alloy is one random arrangement, with each layer half Ge and every dimer Si–Ge, whereas Ge gathers at a real face.", "Some of these results are doubtful; see the notes after them."], "reacting_bonds": {"mechanism_searched": "A search for the cleavage of just this bond found no path from the whole etchant and surface. So this one asked only for the radical's binding to either of its atoms, and the equation tells what followed.", "how_the_search_began": "at the reacting atom", "bonds_to_form": ["Ge54–F85"]}, "outcome": "No barrier was found along this path. DFT followed it downhill to the reacted state. It starts 0.11 eV below the reactants apart, with the gas's nearest atom 3.0 Å from one of the surface's.", "values": [{"quantity": "barrier from the path's start to its end", "definition": "No saddle was found, in r²SCAN+rVV10. The other methods didn't test that.", "eV": {"r²SCAN+rVV10": 0.0}}, {"quantity": "reaction energy", "definition": "The energy of the path's end less that of the reactants apart. It's negative where the step releases energy. The product is the minimum in which this path ends, and may not be the lowest.", "eV": {"r²SCAN+rVV10": -3.74, "HSE06-D3(BJ)": -3.43, "rev-vdW-DF2": -3.9, "RPBE": -3.39}, "agreement": "The slab's 3 methods with dispersion agree on the sign, and span 0.47 eV, or 13% of r²SCAN+rVV10's value. RPBE, without dispersion, has the same sign as r²SCAN+rVV10.", "zero_point_term_to_add_eV": {"r²SCAN+rVV10": 0.06}}], "states": {"about": "All of these are r²SCAN+rVV10's, unless a key names another method. An atom's number is its place in the cell, and a bonded neighbour is any atom within about 1.3 times the sum of the covalent radii, which at a saddle can be a mere contact. Energies count from the surface before the step, with any arriving gas far away. Bader's charges are left out where their basins were doubtful, and on a slab with covalent bonds between like atoms, where their signs can mislead. Löwdin's are on another scale, and are too positive by the electrons that their orbitals miss, as their mean shows. Atoms' moments are Hirshfeld's. A slab's gap and edges are those of the whole thin slab at its k-points, surface states and underside included, so they aren't the material's own. Those points omit Γ, so they can overstate even the slab's gap, and serve only to compare states. The dipole is the whole cell's, and is positive where its positive end is on top.", "in_order": [{"state": "the surface before the step", "is": "a minimum", "bonded_neighbours_Å": {"Ge54": "F78 1.70, F81 1.75, F83 1.75, F84 2.28, Si43 2.37"}, "loewdin_charges_e": {"Ge54": 1.49, "mean of all atoms": 0.04}, "gap_eV": {"r²SCAN+rVV10": 1.66, "HSE06-D3(BJ)": 2.08}, "band_edges_from_the_vacuum_eV": {"r²SCAN+rVV10": {"highest_filled": -7.26, "lowest_empty": -5.6}, "HSE06-D3(BJ)": {"highest_filled": -7.62, "lowest_empty": -5.54}}, "dipole_e_Å": -1.51}, {"state": "the arriving gas", "is": "an atom of F", "bonded_neighbours_Å": {"F85": "none"}, "loewdin_charges_e": {"F85": 0.0, "mean of all atoms": 0.0}, "moments_muB": {"molecule": 1.0, "F85": 1.0}}, {"state": "the path's start", "is": "no minimum, but the point from which DFT's free relaxation began, as the potential's search placed it", "energy_eV": -0.11, "lengths_Å": {"Ge54–F85": 3.75}}, {"state": "the path's end", "is": "a minimum", "energy_eV": -3.74, "lengths_Å": {"Ge54–F85": 1.7}, "bonded_neighbours_Å": {"Ge54": "F85 1.70, F83 1.76, F81 1.76, F84 2.23, Si43 2.40", "F85": "Ge54 1.70"}, "loewdin_charges_e": {"Ge54": 1.48, "F85": -0.44, "mean of all atoms": 0.04}, "moments_muB": {"cell": 1.0, "Ge44": 0.4}, "gap_eV": {"r²SCAN+rVV10": 0.7, "HSE06-D3(BJ)": 1.02}, "dipole_e_Å": -1.53, "other_bonds_since_the_reactants": "Si51–F78 formed, and Ge44–Si51 and Ge54–F78 parted"}]}, "structures": {"about": "Positions in Å of the reacting groups and the atoms that hold them, with the vacuum along +z. The minima and saddles are r²SCAN+rVV10's. The slab is periodic in its plane, so two bonded atoms may be printed a cell apart.", "the path's start": "Si43 4.27 9.81 13.83; Ge54 3.90 8.41 15.71; F78 3.10 8.82 17.15; F81 3.61 6.70 15.44; F83 5.59 8.24 16.15; F84 1.78 8.33 14.77; F85 4.31 6.90 19.13", "the path's end": "Si43 4.32 9.90 13.95; Ge54 3.80 8.35 15.72; F78 3.69 10.83 16.81; F81 3.79 6.68 15.16; F83 5.45 8.36 16.32; F84 1.80 8.25 14.73; F85 2.88 8.25 17.14"}, "notes_on_the_results": {"doubts": ["By the path's end, Ge44–Si51 and Ge54–F78 parted too. The search didn't ask for that, and the energies include it."]}, "run_times": ["r²SCAN+rVV10 relaxation, with the learned potential PET-MAD choosing the steps, 13 runs (80 to 85 atoms): 42 to 4,251 s each on 16 vCPUs (AMD EPYC, Intel Xeon).", "r²SCAN+rVV10 single point, with a search for lower electronic states, 15 runs (80 to 85 atoms): 64 to 2,407 s each on 16 vCPUs (AMD EPYC, AMD EPYC 9755, Intel Xeon, Intel Xeon 6975P-C).", "search for the lowest product with the learned potential PET-MAD and D3(BJ), 3 runs (82 to 85 atoms): 114 to 214 s each on 16 vCPUs (AMD EPYC, Intel Xeon).", "r²SCAN+rVV10 relaxation of a molecule in the DFT code, with the learned potential PET-MAD choosing the steps, 4 runs (1 to 5 atoms): 16 to 26 s each on 8 vCPUs (AMD EPYC).", "r²SCAN+rVV10 single point of a molecule in the DFT code, with a search for lower electronic states, 4 runs (1 to 5 atoms): 15 to 23 s each on 8 vCPUs (AMD EPYC).", "relaxations with the learned potential PET-MAD and D3(BJ) (84 atoms): 142 s on 8 vCPUs (AMD EPYC).", "search for the step's paths with the learned potential PET-MAD and D3(BJ), 2 runs (85 atoms): 1,122 to 2,004 s each on 16 vCPUs (Intel Xeon).", "starts for a second search with the learned potential PET-MAD and D3(BJ), 2 runs (85 atoms): 197 to 241 s each on 8 vCPUs (AMD EPYC).", "searches for saddles and their ends with a learned potential, and not DFT, 2 runs (85 atoms): 86 to 150 s each on one shared H100.", "single points on a second search's paths with the learned potential PET-MAD and D3(BJ), 2 runs (85 atoms): 43 to 132 s each on 4 vCPUs (AMD EPYC, Intel Xeon).", "r²SCAN+rVV10 search for saddles and their ends in the DFT code, with the learned potential PET-MAD choosing the steps, 2 runs (85 atoms): 5,320 to 11,764 s each on 16 vCPUs (Intel Xeon).", "first guesses at the step's saddles with the learned potential PET-MAD and D3(BJ) (85 atoms): 157 s on 16 vCPUs (Intel Xeon).", "relaxations with a learned potential, and not DFT (80 atoms): 6 s on one shared H100.", "checks of the proposed structures with the learned potential PET-MAD and D3(BJ) (85 atoms): 45 s on 8 vCPUs (AMD EPYC).", "rev-vdW-DF2 single point of a molecule in the DFT code, with a search for lower electronic states, 2 runs (1 to 5 atoms): 17 to 19 s each on 8 vCPUs (AMD EPYC, Intel Xeon).", "RPBE single point of a molecule in the DFT code, with a search for lower electronic states, 2 runs (1 to 5 atoms): 8 to 11 s each on 8 vCPUs (AMD EPYC).", "HSE06-D3(BJ) single point of a molecule in the DFT code, with a search for lower electronic states, 2 runs (1 to 5 atoms): 10 to 15 s each on 8 vCPUs (AMD EPYC).", "rev-vdW-DF2 single point, with a search for lower electronic states, 3 runs (80 to 85 atoms): 100 to 286 s each on 16 vCPUs (AMD EPYC, Intel Xeon).", "RPBE single point, with a search for lower electronic states, 3 runs (80 to 85 atoms): 95 to 152 s each on 16 vCPUs (AMD EPYC, Intel Xeon).", "HSE06-D3(BJ) single point, with a search for lower electronic states, 2 runs (80 to 84 atoms): 1,321 to 1,513 s each on 16 vCPUs (Intel Xeon).", "r²SCAN+rVV10 force constants by finite differences in the DFT code, 4 runs (80 to 85 atoms): 1,113 to 2,833 s each on 16 vCPUs (AMD EPYC 9755, Intel Xeon Platinum 8488C).", "r²SCAN+rVV10 force constants by finite differences in the DFT code, 2 runs (1 to 5 atoms): 24 to 125 s each on 8 vCPUs (AMD EPYC, Intel Xeon).", "HSE06-D3(BJ) single point, with a search for lower electronic states (85 atoms): 22 s on one H100.", "search for open lines to the bond with the learned potential PET-MAD and D3(BJ) (85 atoms): 470 s on 16 vCPUs (Intel Xeon).", "r²SCAN+rVV10 search for a direct attack in the DFT code, with the learned potential PET-MAD choosing the steps, 5 runs (85 atoms): 3,261 to 5,619 s each on 16 vCPUs (AMD EPYC, Intel Xeon)."]}